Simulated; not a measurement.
{"formula": "Ca2Co4Ge3P", "space_group": "P4mm", "property": "magnetic ground state among collinear orders", "method": {"name": "r²SCAN", "program": "dft", "known_error": "On metals of V to Ni other than oxides and halides in our tests, it told rightly whether a magnet has a net moment or is an antiferromagnet in 82 of 96, made strong magnets' net moments 14% too large on average, and gave moments to 13 of 22 that have no magnetic order. Its competing phases and elements may have used one too. Put on one zero, their energies agreed within 0.13 meV per atom in nine of ten, but about one magnetic run in fifty ended in another state."}, "notes": ["The moments are spins alone, and a site's is that within a sphere whose radius is about 0.4 of its atom's shortest bond.", "A label such as Co1 counts that element's sites, in the structure's order.", "The polarisation is averaged over about 0.1 eV.", "Moments that are too large can reverse the polarisation's sign, as they do in iron.", "In our tests r²SCAN made most magnetic metals' net moments too large, a few by over half. A weak moment can be several times too large, and even a large one may not be real."], "caution": "Some of these results are doubtful; see the notes after them.", "structure": {"cell": {"a": 3.921, "c": 10.083}, "sites": [["Ca", "1a", 0, 0, 0], ["Ca", "1b", 0.5, 0.5, 0.4923], ["Co", "2c", 0.5, 0, 0.2344], ["Co", "2c", 0.5, 0, 0.7476], ["Ge", "1a", 0, 0, 0.3583], ["Ge", "1a", 0, 0, 0.6267], ["Ge", "1b", 0.5, 0.5, 0.8674], ["P", "1b", 0.5, 0.5, 0.1355]], "relaxed_in": "r²SCAN", "starting_structure": "a calculated one, made by putting other elements into a structure from the Materials Project or the Crystallography Open Database and relaxing it with the learned potential PET-OMat"}, "values": {"magnetic_order": "ferromagnetic", "kind_of_order_is_decided_in_this_method": false, "net_moment_μB_per_formula_unit": 0.98, "magnetisation_T": 0.074, "site_moments_μB": {"Co1": 0.56}, "spin_polarisation_at_fermi_level_percent": 19, "list_of_orders": [{"order": "parallel spins", "energy_meV_per_magnetic_atom": 0}, {"order": "spins opposed in none of the Co1–Co1 pairs at 2.77 Å, none of the bridged Co1–Co1 pairs at 3.92 Å and all of the Co1–Co1 pairs at 10.10 Å", "energy_meV_per_magnetic_atom": 2.6}, {"order": "spins opposed in half of the Co1–Co1 pairs at 2.77 Å, all of the bridged Co1–Co1 pairs at 3.92 Å and all of the Co1–Co1 pairs at 10.10 Å (0.7 μB on Co)", "energy_meV_per_magnetic_atom": 11.3}, {"order": "spins opposed in all of the Co1–Co1 pairs at 2.77 Å, none of the bridged Co1–Co1 pairs at 3.92 Å and none of the Co1–Co1 pairs at 10.10 Å (0.3 μB on Co)", "energy_meV_per_magnetic_atom": 55}]}, "ground_state": {"method": "r²SCAN", "program": "dft", "energy_above_hull_meV_per_atom": 0}, "notes_on_the_results": {"notes": ["By their coarse meshes of k-points, the list's energies can be several meV off.", "The magnetic order is undecided, since the lowest states are too close to rank with confidence. One of them has opposed spins and no net moment, and the values are for another.", "This is the lowest state found from ten collinear starts. The list's distances and energies, per magnetic atom, are from rougher runs with fewer k-points, on the structure relaxed from parallel spins. The list leaves out further states, from +12.0 up. The atoms that count as magnetic here are half of the Co."]}}